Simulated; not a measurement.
{"material": "amorphous Al₇₇B₁₅Na₈ oxide", "family": "silicate glasses and oxynitrides", "design": {"base": "Al", "second": "B", "second_percent": 15, "third": "Na", "third_percent": 8, "fourth": null, "fourth_percent": 0, "nitrogen": 0}, "nominal_atomic_percent": {"Al": 31.82, "B": 6.2, "Na": 3.31, "O": 58.68}, "method": "One cell of this glass, which learned potentials quenched from the melt and DFT then relaxed. One cell's values scatter about the glass's. Springs kept the hot anions from pairing. So fast a quench leaves more disorder than a real glass has, and the composition may really crystallise or unmix. VASP then calculated the cells in r²SCAN+rVV10 at one k-point, without spin. A cell counts as relaxed if no force is over 0.15 eV/Å. A learned potential proposes how the ions follow a strain or a field, and directions in which it slides are pinned. That can leave one cell's modulus a fifth too high. The moduli are Voigt's averages, an upper bound. Neighbours are counted within 1.32 times the cation's usual distance to its three nearest anions, and their means are over the cations. The mean bond length averages each kind of bond's median. The formation energy is from the elements' crystals and molecules, whose runs had their own cutoff and k-meshes, with no correction. The electrons' responses are plain r²SCAN's. The spectrum is of independent electrons on a finer mesh, with the empty bands raised by HSE06's shift. Tauc's line is fitted where α is 30,000 to 200,000 per cm, and no gap is given where it ends well below the cells' lowest transitions. The index is at 633 nm, from ε∞ in a finite field, with that spectrum's dispersion.", "check_against_measurements": {"summary": "Against measurements on dense films and bulk glasses of oxides and oxynitrides, this method's mean error, and its root-mean-square error in a change, were: density 1% low and 5% (45 cases); Young's modulus 18% low and 21% (29 cases); index 1% high and 3% (34 cases); dielectric constant κ 3% low and 37% (76 cases); Tauc gap 13% low and 23% (31 cases, and 1 with no value). Over amorphous materials of all sorts, they were 1% high and 2% for 50 bond lengths, and 1% high and 13% for 53 coordination numbers. No formation energy or thermal conductivity was compared.", "properties": {"density": {"bar": "met", "least_change_taken_as_resolved": "12%"}, "Young's modulus": {"bar": "missed, with an error in a change of 21% (23% among films), against a bar of 11% and 64% for predicting no change", "least_change_taken_as_resolved": "26%"}, "refractive index": {"bar": "missed, with an error in a change of 4.1% among films, against a bar of 3.5% and 19% for predicting no change", "least_change_taken_as_resolved": "7%"}, "dielectric constant κ": {"bar": "missed, with an error in a change of 37% (45% among films), against a bar of 15% and 90% for predicting no change", "least_change_taken_as_resolved": "57%"}, "Tauc gap": {"bar": "missed, with an error in a change of 23%, against a bar of 9% and 39% for predicting no change", "least_change_taken_as_resolved": "26%"}, "mean bond length": {"bar": "missed, with an error in a change of 2.7% among films, against a bar of 2% and 22% for predicting no change", "least_change_taken_as_resolved": "4%"}, "mean coordination number": {"bar": "missed, with an error in a change of 13% (15% among films), against a bar of 10% and 69% for predicting no change", "least_change_taken_as_resolved": "17%"}}}, "atoms_in_the_cell": {"Al": 31, "B": 6, "Na": 3, "O": 57}, "density_g_per_cm3": 2.983, "youngs_modulus_gpa": 147.93, "mean_coordination": 4.55, "mean_bond_length_angstrom": 1.825, "formation_energy_ev_per_atom": -3.08, "static_dielectric_constant": 7.188, "refractive_index": 1.641, "tauc_gap_ev": 5.835, "bulk_modulus_gpa": 115.11, "shear_modulus_gpa": 57.524, "electronic_dielectric_constant": 2.655, "hse06_gap_between_levels_at_gamma_ev": 5.152, "failures": [], "structure_from_the_learned_potential": {"cubic_cell_side_angstrom": 10.172, "positions_angstrom": {"Al": [[0.035, 7.298, 9.15], [4.125, 5.576, 7.315], [7.256, 0.589, 6.007], [3.929, 0.686, 1.932], [1.38, 0.002, 8.158], [4.851, 8.372, 1.125], [2.94, 7.927, 8.705], [3.77, 9.61, 6.041], [2.37, 1.383, 4.099], [1.987, 3.19, 6.564], [8.498, 1.549, 0.56], [0.211, 5.115, 1.548], [1.989, 4.592, 9.514], [9.354, 8.034, 3.114], [7.767, 6.736, 0.793], [0.096, 0.377, 2.746], [7.791, 3.65, 2.582], [2.364, 8.626, 3.353], [8.81, 4.33, 9.694], [1.53, 1.917, 0.789], [6.959, 0.383, 2.694], [7.814, 2.69, 7.633], [5.26, 5.965, 2.563], [5.134, 2.501, 7.064], [6.995, 5.417, 7.964], [6.313, 7.878, 7.242], [2.268, 5.635, 3.387], [0.023, 0.908, 5.981], [8.927, 7.995, 6.356], [4.133, 4.029, 4.871], [10.17, 5.108, 7.153]], "B": [[3.876, 2.602, 9.603], [4.927, 7.031, 5.091], [7.816, 9.025, 9.517], [2.803, 6.412, 0.949], [5.159, 1.534, 4.642], [10.021, 4.279, 4.341]], "Na": [[1.494, 7.788, 6.07], [7.494, 5.877, 4.572], [5.535, 0.279, 9.301]], "O": [[4.213, 8.582, 9.697], [8.522, 9.669, 2.882], [8.698, 7.959, 9.879], [2.555, 6.311, 9.805], [9.097, 6.645, 2.01], [4.567, 0.985, 5.91], [0.386, 4.337, 5.625], [1.735, 6.193, 1.78], [1.395, 1.547, 6.847], [5.622, 10.099, 1.611], [5.464, 2.895, 5.066], [2.565, 2.989, 4.85], [1.246, 8.522, 9.124], [8.755, 3.92, 4.07], [0.471, 1.125, 4.309], [4.238, 1.426, 3.546], [8.718, 4.387, 7.784], [10.028, 6.852, 7.412], [2.428, 7.118, 4.216], [2.642, 9.788, 4.694], [0.704, 4.716, 3.336], [0.714, 8.873, 2.782], [4.902, 8.158, 6.003], [0.029, 5.614, 9.837], [10.003, 1.439, 1.397], [7.483, 5.51, 9.708], [6.563, 1.385, 7.395], [3.494, 9.091, 2.125], [5.492, 6.391, 8.047], [3.612, 3.942, 9.503], [8.365, 2.618, 9.36], [6.8, 8.706, 8.709], [1.322, 4.219, 7.913], [2.833, 6.681, 7.424], [5.412, 7.189, 3.869], [7.469, 9.066, 6.25], [8.667, 1.711, 6.279], [4.346, 1.927, 8.546], [6.318, 7.361, 1.47], [1.299, 3.729, 0.735], [3.837, 4.857, 3.326], [10.142, 9.498, 6.808], [6.365, 3.826, 7.496], [9.317, 7.472, 4.74], [1.358, 1.126, 9.445], [3.593, 1.911, 0.629], [7.575, 6.677, 6.776], [8.923, 4.097, 1.299], [4.711, 5.758, 5.589], [2.056, 1.092, 2.359], [4.02, 6.651, 1.465], [3.722, 3.862, 6.764], [7.938, 0.052, 10.089], [6.448, 0.783, 4.389], [2.864, 9.388, 7.483], [7.461, 1.97, 2.012], [6.539, 4.817, 2.649]]}}, "structure_relaxed_by_dft": {"cubic_cell_side_angstrom": 10.157, "positions_angstrom": {"Al": [[0.042, 7.294, 9.15], [4.113, 5.561, 7.314], [7.25, 0.584, 5.996], [3.916, 0.683, 1.924], [1.373, 0.005, 8.148], [4.851, 8.367, 1.12], [2.936, 7.923, 8.689], [3.761, 9.597, 6.033], [2.365, 1.387, 4.095], [1.974, 3.197, 6.544], [8.484, 1.545, 0.557], [0.206, 5.109, 1.554], [1.965, 4.597, 9.504], [9.344, 8.017, 3.11], [7.759, 6.718, 0.793], [0.11, 0.371, 2.734], [7.777, 3.634, 2.576], [2.365, 8.603, 3.354], [8.801, 4.315, 9.675], [1.524, 1.919, 0.789], [6.951, 0.374, 2.689], [7.802, 2.685, 7.613], [5.262, 5.961, 2.546], [5.123, 2.497, 7.048], [6.984, 5.405, 7.953], [6.301, 7.863, 7.228], [2.266, 5.611, 3.392], [0.025, 0.909, 5.973], [8.911, 7.976, 6.352], [4.135, 4.031, 4.86], [10.156, 5.108, 7.147]], "B": [[3.864, 2.61, 9.591], [4.911, 7.02, 5.08], [7.801, 9.008, 9.505], [2.8, 6.411, 0.946], [5.151, 1.53, 4.631], [10.003, 4.26, 4.338]], "Na": [[1.48, 7.785, 6.064], [7.495, 5.867, 4.565], [5.532, 0.284, 9.288]], "O": [[4.21, 8.579, 9.677], [8.513, 9.649, 2.882], [8.683, 7.936, 9.865], [2.541, 6.319, 9.786], [9.092, 6.627, 2.007], [4.55, 0.989, 5.906], [0.389, 4.328, 5.623], [1.737, 6.178, 1.785], [1.409, 1.544, 6.823], [5.611, 10.087, 1.607], [5.461, 2.893, 5.061], [2.557, 3.005, 4.824], [1.247, 8.524, 9.12], [8.737, 3.894, 4.067], [0.471, 1.119, 4.301], [4.225, 1.425, 3.537], [8.702, 4.383, 7.772], [10.01, 6.85, 7.413], [2.44, 7.098, 4.221], [2.635, 9.773, 4.686], [0.695, 4.711, 3.334], [0.72, 8.849, 2.769], [4.89, 8.148, 5.993], [0.036, 5.601, 9.823], [9.988, 1.438, 1.396], [7.474, 5.497, 9.695], [6.553, 1.38, 7.382], [3.493, 9.069, 2.128], [5.48, 6.377, 8.037], [3.595, 3.954, 9.493], [8.352, 2.607, 9.339], [6.79, 8.698, 8.686], [1.319, 4.212, 7.902], [2.822, 6.674, 7.407], [5.41, 7.174, 3.862], [7.463, 9.047, 6.239], [8.659, 1.713, 6.27], [4.342, 1.935, 8.536], [6.313, 7.355, 1.463], [1.297, 3.725, 0.75], [3.842, 4.848, 3.311], [10.129, 9.49, 6.812], [6.348, 3.817, 7.487], [9.325, 7.453, 4.738], [1.334, 1.144, 9.422], [3.574, 1.911, 0.631], [7.563, 6.659, 6.762], [8.907, 4.085, 1.296], [4.697, 5.742, 5.585], [2.048, 1.081, 2.354], [4.024, 6.643, 1.451], [3.71, 3.857, 6.75], [7.926, 0.044, 10.093], [6.44, 0.775, 4.381], [2.854, 9.375, 7.471], [7.446, 1.962, 2.004], [6.539, 4.814, 2.641]]}}, "run_times": ["melt and quench on the learned potential PET-MAD-S 1.6 (with VASP's single points, to correct its pressure), 6 runs (97 to 101 atoms): 4,922 to 10,491 s each on 4 vCPUs (AMD EPYC).", "r²SCAN+rVV10 relaxation in VASP, 6 runs (97 to 101 atoms): 291 to 474 s each on 16 vCPUs (AMD EPYC).", "r²SCAN response to a field in VASP, 4 runs (97 to 101 atoms): 482 to 1,374 s each on 16 vCPUs (AMD EPYC, Intel Xeon).", "r²SCAN+rVV10 force constants in VASP, 4 runs (97 to 101 atoms): 726 to 848 s each on 16 vCPUs (AMD EPYC, Intel Xeon).", "r²SCAN+rVV10 elastic constants in VASP, 6 runs (97 to 101 atoms): 511 to 1,483 s each on 16 vCPUs (AMD EPYC, Intel Xeon).", "HSE06 levels in VASP, 4 runs (97 to 101 atoms): 45 to 123 s each on 16 vCPUs (AMD EPYC, Intel Xeon).", "r²SCAN optical spectrum in VASP, 4 runs (97 to 101 atoms): 295 to 608 s each on 16 vCPUs (AMD EPYC, Intel Xeon)."]}